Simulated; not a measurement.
{"formula": "KLaSiS4", "space_group": "P2_1/m", "property": "lattice thermal conductivity", "of": {"temperature_K": 300}, "method": {"name": "harmonic phonons by finite displacements in r²SCAN+rVV10", "program": "Our DFT code for the forces and phonopy 4.13 for the interpolation, with our own scripts for the force constants and sums", "known_error": "In our tests of r²SCAN, 11 of 136 crystals with a measured structure had an imaginary mode, and in 7 crystals whose lowest mode was at 20i to 73i cm⁻¹, VASP's lay within 9 cm⁻¹ of it."}, "notes": ["The remaining notes are on the crystal's structure and ground state.", "The gap in r²SCAN+rVV10 is typically 20 to 30% too narrow, by our tests."], "caution": "Some of these results are doubtful; see the notes after them.", "structure": {"cell": {"a": 6.564, "b": 6.571, "c": 8.604, "beta": 107.51}, "sites": [["K", "2e", 0.2218, 0.25, 0.4326], ["La", "2e", 0.267, 0.25, 0.9476], ["Si", "2e", 0.7103, 0.25, 0.8092], ["S", "2e", 0.8898, 0.25, 0.0619], ["S", "2e", 0.906, 0.25, 0.6564], ["S", "4f", 0.5002, 0.0024, 0.2317]], "relaxed_in": "r²SCAN+rVV10", "starting_structure": "a calculated one from the Materials Project"}, "values": {"conductivity_W_per_m_K": null}, "ground_state": {"method": "r²SCAN+rVV10", "program": "our DFT code", "energy_above_hull_meV_per_atom": 0, "magnetic_order": "none"}, "notes_on_the_results": {"notes": ["No conductivity was calculated, since the Boltzmann equation needs every phonon to be real.", "There are imaginary modes at 4 of the 8 wavevectors that were calculated. The lowest calculated mode is 35i cm⁻¹ at Γ. It has 71% of its kinetic energy on S and 26% on La, and moves the atoms mostly along b. S moves furthest. So the crystal would distort at 0 K, unless zero-point motion prevents it. Heat can make such a structure stable, which harmonic phonons can't show."]}, "run_times": {"this_property": ["Our DFT code, r²SCAN+rVV10 single point (14 atoms, 48 k-points): 19 s on 4 vCPUs (AMD EPYC).", "Our DFT code, r²SCAN+rVV10 single point, 109 runs: from 6 s (14 atoms, 48 k-points) to 24 s (28 atoms, 24 k-points) on 16 vCPUs (AMD EPYC), summing to 28 min.", "Our DFT code, r²SCAN DFPT permittivity and Born charges with their ground state (14 atoms, 24 k-points, further k-points of its own for the field's response): 20 s on 16 vCPUs (AMD EPYC).", "phonopy, phonon spectrum and thermal properties from given force constants (14 atoms): 4 s on 4 vCPUs (AMD EPYC).", "phonopy, phonon density of states from given force constants (14 atoms): 2 s on 4 vCPUs (AMD EPYC).", "Together these used 7.7 vCPU-hours."]}}